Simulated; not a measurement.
{"formula": "Li6FeBr8", "space_group": "I4/mmm", "property": "Bader charges", "method": {"name": "r²SCAN+U (U = 2.5 eV on Fe), with Bader's analysis of the density", "program": "our DFT code", "known_error": "In our tests on over 100 crystals, our DFT code's and VASP's mean charges of an element differed by 0.01 e in the median, and by about 0.3 e at most, in perchlorates, where our DFT code's match a calculation with all the electrons."}, "notes": ["Sites are numbered by element in the order of the structure's list, and are given only where an element's atoms differ by 0.05 e or more.", "A Bader charge is not an oxidation state: in a salt it's usually smaller, and in an alloy it also counts how the atoms share the space.", "Our own script averages the atoms' charges, and gives any maximum of the density on a bond between two like atoms of a non-metal or metalloid to those atoms.", "The remaining notes are on the crystal's structure and ground state.", "In our tests on five chlorides and bromides, the gap in r²SCAN with a U was up to 1.5 eV too narrow.", "r²SCAN+U can choose the wrong magnetic order, or give one to a crystal that really has none.", "With a U, an order of the d orbitals can distort a crystal far more than it really does."], "structure": {"cell": {"a": 7.739, "c": 10.989}, "sites": [["Li", "4c", 0, 0.5, 0], ["Li", "8f", 0.25, 0.25, 0.25], ["Fe", "2a", 0, 0, 0], ["Br", "4d", 0, 0.5, 0.25], ["Br", "4e", 0, 0, 0.243], ["Br", "8h", 0.2417, 0.2417, 0]], "relaxed_in": "r²SCAN+U (U = 2.5 eV on Fe)", "starting_structure": "a calculated one, made by putting other elements into a structure from the Materials Project or the Crystallography Open Database and relaxing it with the learned potential PET-OMat"}, "values": {"mean_charges_e": {"Li": 0.91, "Fe": 1.25, "Br": -0.84}, "charges_of_unlike_sites_e": {"Br1": -0.91, "Br2": -0.82, "Br3": -0.82}, "mean_basin_volumes_Å3": {"Li": 3.9, "Fe": 11.9, "Br": 36.6}}, "ground_state": {"method": "r²SCAN+U", "program": "our DFT code", "energy_above_hull_meV_per_atom": 5, "magnetic_order": "antiferromagnetic"}, "notes_on_the_results": {"notes": ["The remaining notes are on the crystal's structure and ground state.", "The crystal's structure is within 0.1 Å of space group Fm-3m.", "The crystal's relaxation began in space group Fm-3m with 15 atoms in the primitive cell, and didn't keep that symmetry.", "The spins lie 7.7 Å or more apart and hardly couple, so they would be paramagnetic at all but the lowest temperatures."]}, "run_times": {"this_property": ["Our DFT code, r²SCAN+U single point with Bader charges (30 atoms, 64 k-points, spin-polarised): 52 s on 16 vCPUs (Intel Xeon)."]}}